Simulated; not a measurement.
{"formula": "DyNiSb", "space_group": "F-43m", "property": "phonon spectrum", "method": {"name": "harmonic phonons by finite displacements in r²SCAN", "program": "Our DFT code for the forces and phonopy 4.13 for the interpolation, with our own scripts for the force constants and sums", "known_error": "In our tests of r²SCAN on insulators without moments, the highest optical frequency at Γ, without any longitudinal shift, was typically 1.3% from the measured one (91 crystals) and the entropy at 298 K 1.2% (62), with nine in ten within about 6 and 4%, but one soft polar mode was 30% too low."}, "notes": ["The force constants are from frozen waves at 8 distinct wavevectors, on a superlattice that is at least 17 Å across.", "The LO–TO splitting is from Born charges and ε∞ found by perturbation theory in our DFT code with r²SCAN.", "The optical frequencies at Γ are without the shift of the longitudinal modes.", "The sums over the modes are given whether or not the crystal survives to each temperature, and leave out anharmonicity and thermal expansion.", "The sums also lack the part of the 4f electrons that are held in the core.", "An instability between the calculated wavevectors could be missed, as could a weak one to a uniform strain.", "The Debye temperature is that of a Debye spectrum with the same mean frequency, and can lie far from the usual one, which rests on the sound waves.", "The dispersion's lines are in the reciprocal axes of the conventional cell, and run from Γ up to the wave that doubles the primitive cell. A point with * is interpolated, which is least sure for the lowest branches, and can make a real mode imaginary. At ζ = 0 the longitudinal modes have their shift for that direction.", "Our tests of these vibrations against measurement had no crystal with a partly filled 4f shell in the core.", "The values leave out spin–orbit coupling.", "The remaining notes are on the crystal's structure and ground state.", "Dy is calculated as trivalent, with its 4f electrons held in the core, so their moment and levels are left out. Its PAW file is pslibrary's, regenerated with an added f projector that was set by agreement with VASP.", "The ground state's values with spin–orbit coupling are our DFT code's without it, plus the changes that VASP finds in r²SCAN, since our DFT code can't add it with our PAW files that hold 4f electrons in the core."], "caution": "The crystal's structure or ground state is in some doubt; see the notes after the results.", "values": {"has_imaginary_modes": false, "highest_frequency_cm-1": 189, "optical_frequencies_at_gamma_cm-1": [162, 162, 162, 174, 174, 174], "highest_longitudinal_frequency_at_gamma_cm-1": 189, "frequencies_at_zone_boundary_cm-1": {"X": [83, 85, 85, 145, 145, 172, 176, 176, 181], "L": [98, 98, 135, 135, 136, 157, 172, 173, 173]}, "dispersion_cm-1": {"(ζ, 0, 0)": {"ζ = 0": [0, 0, 0, 162, 162, 162, 174, 174, 189], "ζ = 1/4*": [30, 30, 62, 155, 160, 160, 175, 175, 189], "ζ = 1/2": [57, 57, 110, 138, 156, 156, 176, 176, 189], "ζ = 3/4*": [77, 77, 98, 149, 149, 157, 176, 176, 186], "ζ = 1": [83, 85, 85, 145, 145, 172, 176, 176, 181]}, "(ζ, ζ, 0)": {"ζ = 0": [0, 0, 0, 162, 162, 162, 174, 174, 189], "ζ = 1/4*": [43, 54, 79, 153, 154, 162, 173, 175, 189], "ζ = 1/2": [74, 97, 126, 136, 143, 161, 169, 172, 184], "ζ = 3/4*": [83, 97, 102, 138, 153, 165, 173, 174, 180], "ζ = 1": [83, 85, 85, 145, 145, 172, 176, 176, 181]}, "(ζ, ζ, ζ)": {"ζ = 0": [0, 0, 0, 162, 162, 162, 174, 174, 189], "ζ = 1/8*": [32, 32, 49, 160, 160, 160, 174, 174, 189], "ζ = 1/4": [61, 61, 93, 153, 153, 155, 174, 174, 188], "ζ = 3/8*": [86, 86, 125, 143, 143, 152, 173, 173, 181], "ζ = 1/2": [98, 98, 135, 135, 136, 157, 172, 173, 173]}}, "density_of_states": {"bin_width_cm-1": 10, "percent_of_modes": [0, 0, 0, 0, 1, 1, 2, 3, 9, 7, 3, 5, 2, 5, 10, 15, 7, 21, 9]}, "mean_frequency_cm-1": 139, "mean_frequency_by_element_cm-1": {"Dy": 120, "Ni": 158, "Sb": 138}, "debye_temperature_of_the_mean_frequency_K": 266, "widest_gap_cm-1": 0, "zero_point_energy_meV_per_atom": 25.8, "vibrational_free_energy_meV_per_atom": {"50 K": 25, "100 K": 21, "200 K": 0, "298 K": -33, "600 K": -178, "1000 K": -429}, "vibrational_entropy_J_per_K_mol_atoms": {"50 K": 3.6, "100 K": 12.9, "200 K": 27.3, "298 K": 36.7, "600 K": 53.7, "1000 K": 66.4}, "isochoric_heat_capacity_J_per_K_mol_atoms": {"50 K": 8.4, "100 K": 17.9, "200 K": 22.9, "298 K": 24.0, "600 K": 24.7, "1000 K": 24.9}, "isochoric_specific_heat_at_298_K_J_per_g_K": 0.21, "mean_on_site_force_constant_N_per_m": {"Dy": 152, "Ni": 90, "Sb": 146}, "rms_displacement_along_one_axis_at_298_K_Å": {"Dy": 0.07, "Ni": 0.082, "Sb": 0.069}, "rms_displacement_along_one_axis_at_0_K_Å": {"Dy": 0.031, "Ni": 0.044, "Sb": 0.033}}, "structure": {"cell": {"a": 6.309}, "sites": [["Dy", "4a", 0, 0, 0], ["Ni", "4c", 0.25, 0.25, 0.25], ["Sb", "4b", 0.5, 0.5, 0.5]], "relaxed_in": "r²SCAN", "starting_structure": "a measured one from the Crystallography Open Database"}, "ground_state": {"method": "r²SCAN", "program": "our DFT code", "energy_above_hull_meV_per_atom": 0, "magnetic_order_without_4f_moments": "none"}, "notes_on_the_results": {"notes": ["The zone's boundary is listed only where a wave doubles the cell. The softest mode there has 63% of its kinetic energy on Dy and 37% on Sb, and moves the atoms mostly along the wavevector. Dy moves furthest.", "The spectrum has no gap wider than 6 cm⁻¹.", "The remaining notes are on the crystal's structure and ground state.", "Learned potentials relaxed some other structures of this formula and put them higher, and DFT didn't calculate them, so one may still be lower.", "Without spin–orbit coupling, a narrow gap in r²SCAN of a compound of Sb, Te, Hg or Tl can be too wide as well as too narrow."]}, "run_times": {"this_property": ["Our DFT code, r²SCAN single point, 3 runs (3 atoms, 1,024 k-points): 14 to 46 s each on 4 vCPUs (AMD EPYC), summing to 1.7 min.", "Our DFT code, r²SCAN single point, 21 runs: from 21 s (6 atoms, 512 k-points) to 66 s (12 atoms, 256 k-points) on 16 vCPUs (AMD EPYC), summing to 13 min.", "Our DFT code, r²SCAN DFPT permittivity and Born charges with their ground state (3 atoms, 7×7×7 k-mesh, 10×10×10 non-uniform k-mesh for the field's response in a reduced basis): 78 s on 4 vCPUs (Intel Xeon).", "phonopy, phonon spectrum and thermal properties from given force constants (3 atoms): 1 s on 4 vCPUs (Intel Xeon).", "phonopy, phonon density of states from given force constants (3 atoms): 1 s on 4 vCPUs (Intel Xeon).", "phonopy, phonon dispersion from given force constants (3 atoms): 1 s on 4 vCPUs (Intel Xeon).", "Together these used 3.6 vCPU-hours."]}}